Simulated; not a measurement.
{"formula": "Y4RhSn8", "space_group": "Pmm2", "property": "Mössbauer parameters", "of": {"nucleus": "119Sn"}, "method": {"name": "r²SCAN", "program": "dft", "known_error": "In our tests its isomer shifts missed 27 measured ones by 0.12 mm/s on average, and its splittings were typically a quarter off, and too large for tin(II)."}, "notes": ["The parameters are for atoms at rest. Velocities are for the γ ray of 23.87 keV. The splitting has the sign of eQVzz, for the excited level's tabulated quadrupole moment Q of −132 mb (Stone, IAEA, INDC(NDS)-0833, 2021). A site's number counts its element's sites in the structure's order.", "The isomer shift is against CaSnO₃ or SnO₂, from the density at the nucleus by a straight line that is fitted to the measured shifts of 27 sites. How well it ranks similar crystals hasn't been tested.", "Spin–orbit coupling is left out, which can move the gradients at and beside Sn. In our tests it moved some heavy elements' by next to nothing, and Bi's in Bi₂Se₃ by over half.", "Where the asymmetry is near 1, the signs and Vzz's axis say little."], "structure": {"cell": {"a": 4.381, "b": 4.431, "c": 17.034}, "sites": [["Y", "1a", 0, 0, 0], ["Y", "1b", 0, 0.5, 0.4884], ["Y", "1c", 0.5, 0, 0.1983], ["Y", "1d", 0.5, 0.5, 0.7033], ["Rh", "1a", 0, 0, 0.7832], ["Sn", "1a", 0, 0, 0.3442], ["Sn", "1a", 0, 0, 0.6342], ["Sn", "1b", 0, 0.5, 0.1609], ["Sn", "1b", 0, 0.5, 0.8632], ["Sn", "1c", 0.5, 0, 0.5213], ["Sn", "1c", 0.5, 0, 0.8648], ["Sn", "1d", 0.5, 0.5, 0.0423], ["Sn", "1d", 0.5, 0.5, 0.3411]], "relaxed_in": "r²SCAN", "starting_structure": "a calculated one from the Alexandria database"}, "values": {"sites": {"Sn1": {"isomer_shift_mm_per_s": 2.19, "quadrupole_splitting_mm_per_s": 1.16, "Vzz_1e21_V_per_m2": -14.0, "asymmetry": 0.06, "Vzz_axis": "along c"}, "Sn2": {"isomer_shift_mm_per_s": 1.78, "quadrupole_splitting_mm_per_s": -0.65, "Vzz_1e21_V_per_m2": 7.8, "asymmetry": 0.06, "Vzz_axis": "along a"}, "Sn3": {"isomer_shift_mm_per_s": 2.21, "quadrupole_splitting_mm_per_s": -1.73, "Vzz_1e21_V_per_m2": 19.2, "asymmetry": 0.75, "Vzz_axis": "along c"}, "Sn4": {"isomer_shift_mm_per_s": 1.88, "quadrupole_splitting_mm_per_s": -1.83, "Vzz_1e21_V_per_m2": 21.8, "asymmetry": 0.3, "Vzz_axis": "along a"}, "Sn5": {"isomer_shift_mm_per_s": 2.23, "quadrupole_splitting_mm_per_s": 1.7, "Vzz_1e21_V_per_m2": 17.9, "asymmetry": 0.98}, "Sn6": {"isomer_shift_mm_per_s": 1.91, "quadrupole_splitting_mm_per_s": -2.02, "Vzz_1e21_V_per_m2": 24.2, "asymmetry": 0.21, "Vzz_axis": "along b"}, "Sn7": {"isomer_shift_mm_per_s": 2.16, "quadrupole_splitting_mm_per_s": -1.56, "Vzz_1e21_V_per_m2": 17.2, "asymmetry": 0.77, "Vzz_axis": "along c"}, "Sn8": {"isomer_shift_mm_per_s": 2.2, "quadrupole_splitting_mm_per_s": 1.3, "Vzz_1e21_V_per_m2": -15.7, "asymmetry": 0.04, "Vzz_axis": "along c"}}, "mean_isomer_shift_mm_per_s": 2.07}, "ground_state": {"method": "r²SCAN", "program": "dft", "energy_above_hull_meV_per_atom": 34, "magnetic_order": "none"}, "notes_on_the_results": {"notes": ["At Sn5 the asymmetry is so near 1 that the quadrupole splitting and Vzz have no sign.", "By Löwdin's projections, Sn3's valence shell holds 1.44 s and 2.79 p electrons, of which the p orbital along the axis of Vzz holds 0.77 electrons, and the two across it 1.01 each on average; Sn4's valence shell holds 1.36 s and 2.76 p electrons, of which the p orbital along the axis of Vzz holds 0.79 electrons, and the two across it 0.98 each on average; Sn6's valence shell holds 1.36 s and 2.74 p electrons, of which the p orbital along the axis of Vzz holds 0.77 electrons, and the two across it 0.98 each on average. These counts move charge from anions to cations, so they compare only between sites with like neighbours, and to about 0.03 electron. In our tests such counts followed large changes of a gradient, but not always those of about 10%. In a few test crystals an s electron was worth about +3.6 mm/s of shift, and a p electron −0.4."]}, "run_times": {"this_property": ["r²SCAN single point with electric field gradients, 2 runs (13 atoms): 20 s (256 k-points) and 30 s (576 k-points) on 16 vCPUs (AMD EPYC).", "r²SCAN single point (13 atoms, 256 k-points): 33 s on 16 vCPUs (AMD EPYC).", "Together these used 22 vCPU-minutes."]}}